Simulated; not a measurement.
{"material": "amorphous SiO₂/largely crystalline HfO₂ with an oxide layer of 75% Y and 25% Ge", "family": "dipole layers between amorphous silica and largely crystalline hafnia", "design": {"dopant": "Y", "codopant": "Ge", "share": 25}, "added_cations_1e14_per_cm2": {"Ge": 1.81, "Y": 5.44}, "method": "Learned potentials made this structure. NEP89 quenched the two films, and PET-MAD relaxed them, and then, with every mass set to 25 u, melted the middle of the stack at 5000 K, held it at 3200 K for 4.5 ps, cooled it to 1400 K in 9 ps and then to 100 K, and relaxed it. r²SCAN at 500 eV (PAW, Γ point, dipole correction) then relaxed it for up to 12 steps, towards 0.12 eV/Å. Atoms tagged 0 stayed where the potentials put them, and those tagged 2 moved as one body. The undoped stacks' and crystalline oxides' values were calculated beforehand in the DFT code, with the same PAW files. A threshold shift is the vacuum step of a blank, which is the same stack with a layer of HfO₂, less this stack's.", "check_against_measurements": "This method missed its check: for six elements, differences between mean shifts were 0.32 V off, where 0.25 was allowed and predicting no change gives 0.44. That supports a large change's direction, and not its size. The other quantities are unchecked. No measured shift was compared for Ge. Measured with Y alone, in other stacks: −0.14 V for 0.1 nm of its oxide, and −0.22 V for 0.7 nm (Zheng et al., IEEE Transactions on Electron Devices, 2022).", "limits": "There is no silicon channel, gate metal or fixed charge, and the layer was put at the interface by hand. The potentials have no explicit long-range electrostatics. PET-MAD's energies favour large dipoles more than r²SCAN's do, so it probably exaggerates differences between layers. The slab's free faces can set its gap. The melt's height is fixed by an assumed volume for each oxide, which the added thickness mostly repeats.", "note": "This is one small glass. Its step scatters from glass to glass by 0.6 to 1.2 V, depending on the layer, so only the mean of many is a prediction. A state's shares are as the DFT code divides it among the atoms, and another division would give other shares.", "zero_of_the_shifts": "The blank only adds HfO₂ to HfO₂, which should shift nothing, yet its vacuum step lies 0.26 ± 0.05 V from that of the stack with no layer, for an unknown cause. So the zero of these shifts is unsure by about that much, and those from the blank were mostly more negative than the measured ones.", "threshold_shift_of_all_cells_V": {"mean": -0.322, "standard_error": 0.075, "cells": 128, "mean_from_the_stack_with_no_layer": -0.057}, "r2SCAN": {"vacuum_step_hafnia_less_silica_eV": -2.226, "slab_gap_eV": 4.155, "highest_filled_state_shares": {"O": 0.96, "Si": 0.02, "Hf": 0.02, "Ge": 0.0, "Y": 0.0}, "lowest_empty_state_shares": {"O": 0.39, "Si": 0.0, "Hf": 0.6, "Ge": 0.0, "Y": 0.0}, "threshold_shift_V": 0.586, "largest_force_left_eV_per_angstrom": 0.421, "dopants": {"Ge": {"effective_coordination_number": 3.97, "oxygen_bond_angstrom": 1.758, "share_of_its_oxygens_on_Si": 0.38, "share_of_its_oxygens_on_Hf": 0.38}, "Y": {"effective_coordination_number": 5.5, "oxygen_bond_angstrom": 2.27, "share_of_its_oxygens_on_Si": 0.26, "share_of_its_oxygens_on_Hf": 0.74}}, "Si_O_Si_bridges": 41, "oxygens_on_one_Si": 14, "O_O_bonds": 0}, "HSE06_on_that_structure": {"vacuum_step_hafnia_less_silica_eV": -2.381, "slab_gap_eV": 5.201}, "structure_from_the_learned_potentials": {"cell_angstrom": [10.5, 10.5, 29.0], "elements": "O O Si O Si O Si O O O O Si O Si O O Si O O O O O O Si O O O O Si O O O Si Si Si O O Si O O Si O Si O O Si Si O O Si O Si Si O Si Si O O O O O O O O O O O Si O O Si Si O O Hf Hf O O O Hf Hf O O O O Hf Hf O Hf O Hf Hf O O O O O O O Hf Hf O O O O O O O O O Hf Hf O O O Hf Hf O O Hf O Hf O O O O Hf O Hf Hf O Hf Hf O O O O O Hf O Hf O O O Ge O O O Y O O O O Ge O Y O O Y Y O Y O Y O", "tags": "000011001110110101010000001100001000010110110011101011110100011001001010111221221112122122212111212211112111122112121222212221112221122212121221111111111111111111111", "positions_angstrom": [[2.664, 7.051, 7.448], [5.564, 3.476, 7.92], [6.219, 0.589, 6.95], [2.446, 10.055, 8.86], [4.166, 4.032, 11.805], [6.311, 9.375, 9.691], [6.163, 3.412, 6.419], [1.375, 8.033, 5.416], [1.699, 1.665, 13.998], [6.905, 6.808, 10.056], [1.73, 9.551, 13.682], [8.824, 4.387, 7.237], [4.31, 7.319, 9.654], [8.554, 8.837, 13.928], [7.292, 1.156, 8.062], [1.095, 5.366, 10.182], [5.41, 6.345, 5.926], [5.532, 8.053, 11.853], [6.736, 7.254, 5.616], [0.183, 0.669, 12.158], [0.376, 8.959, 7.667], [8.032, 5.595, 7.917], [9.531, 3.603, 8.478], [0.558, 3.048, 8.5], [3.46, 4.846, 8.498], [6.916, 9.828, 6.215], [5.655, 1.136, 10.546], [9.147, 9.985, 14.958], [0.179, 8.973, 6.069], [4.008, 6.889, 5.232], [3.392, 2.081, 8.52], [5.607, 4.732, 5.602], [1.131, 4.059, 11.14], [7.649, 8.38, 6.407], [3.836, 6.4, 8.375], [9.908, 4.815, 6.097], [5.872, 1.86, 5.953], [1.648, 0.454, 12.884], [5.21, 6.528, 7.524], [1.457, 7.86, 9.869], [2.078, 1.498, 15.576], [7.77, 8.082, 8.018], [5.723, 7.936, 10.261], [9.527, 6.897, 9.597], [9.162, 8.438, 5.77], [3.307, 0.58, 7.898], [8.078, 6.82, 8.944], [2.949, 0.632, 11.845], [0.014, 4.166, 12.287], [0.934, 4.253, 5.991], [2.567, 3.987, 11.882], [4.21, 3.451, 8.784], [6.905, 0.42, 9.689], [8.838, 9.318, 12.379], [1.066, 9.221, 9.095], [9.545, 10.346, 11.308], [0.987, 2.714, 5.37], [4.649, 3.636, 10.33], [1.383, 4.032, 7.521], [1.86, 5.415, 5.358], [4.829, 0.07, 7.646], [1.023, 2.859, 10.036], [8.263, 0.594, 10.582], [2.594, 0.757, 6.442], [7.766, 3.491, 6.438], [6.978, 8.473, 14.185], [0.278, 0.039, 5.562], [2.464, 6.873, 5.828], [10.395, 9.819, 10.044], [0.528, 1.597, 7.751], [0.389, 6.793, 10.458], [1.073, 1.298, 6.221], [7.311, 2.933, 15.204], [9.516, 4.658, 15.086], [3.183, 5.939, 15.442], [2.578, 8.832, 23.348], [1.108, 8.835, 21.954], [7.441, 1.994, 17.923], [9.079, 8.843, 21.747], [2.58, 1.83, 23.347], [9.071, 8.748, 19.61], [10.162, 0.199, 20.127], [9.961, 1.862, 17.847], [1.433, 0.083, 23.768], [2.14, 5.001, 18.65], [2.58, 5.328, 23.345], [10.496, 3.581, 22.232], [4.711, 3.589, 20.08], [7.833, 5.334, 23.332], [3.878, 7.081, 23.717], [5.242, 7.082, 22.242], [3.713, 1.677, 19.702], [3.876, 0.081, 23.722], [10.498, 8.696, 17.993], [10.371, 7.08, 20.091], [1.939, 7.196, 16.546], [9.079, 1.832, 21.75], [2.791, 10.313, 19.485], [1.111, 5.331, 21.949], [5.24, 0.082, 22.244], [3.846, 5.535, 19.602], [4.944, 9.219, 17.705], [7.468, 3.577, 19.856], [5.088, 7.089, 20.169], [3.825, 8.836, 21.762], [5.221, 0.119, 20.065], [10.253, 5.346, 17.878], [2.721, 7.388, 19.312], [4.434, 7.354, 14.731], [6.355, 8.833, 21.948], [5.244, 3.581, 22.241], [0.792, 3.563, 18.074], [10.164, 3.463, 19.932], [6.357, 1.83, 21.955], [9.535, 7.563, 14.344], [10.498, 7.082, 22.23], [4.144, 8.789, 19.546], [9.13, 7.086, 23.7], [6.687, 0.08, 23.766], [7.832, 8.834, 23.333], [9.083, 5.334, 21.747], [5.812, 6.806, 13.378], [1.432, 3.582, 23.768], [9.128, 0.085, 23.71], [3.829, 1.829, 21.761], [1.625, 2.852, 16.361], [1.024, 6.848, 18.35], [7.001, 5.615, 14.42], [7.834, 1.831, 23.337], [10.494, 0.085, 22.234], [3.877, 3.578, 23.717], [6.19, 0.289, 18.121], [8.8, 1.908, 19.582], [6.357, 5.334, 21.947], [6.688, 3.586, 23.763], [1.435, 7.08, 23.763], [6.561, 0.326, 16.118], [9.127, 3.584, 23.703], [10.407, 5.702, 13.574], [3.829, 5.328, 21.761], [6.129, 3.627, 18.379], [1.111, 1.833, 21.952], [6.689, 7.084, 23.761], [1.987, 2.233, 19.032], [7.855, 4.617, 15.555], [7.823, 7.388, 19.227], [3.65, 1.032, 15.651], [4.808, 5.336, 12.46], [5.144, 2.466, 14.862], [4.144, 4.262, 15.392], [4.704, 2.725, 12.676], [5.329, 0.391, 13.479], [7.878, 10.349, 19.099], [4.667, 1.028, 12.004], [7.525, 4.735, 17.284], [0.999, 0.225, 18.428], [1.22, 0.248, 16.233], [1.739, 5.87, 14.179], [5.075, 9.565, 15.195], [8.683, 5.439, 19.465], [0.039, 6.938, 12.003], [0.671, 8.78, 15.358], [4.911, 1.939, 18.071], [8.56, 1.336, 16.039], [4.931, 5.209, 18.039]]}, "structure_after_r2SCAN": {"cell_angstrom": [10.5, 10.5, 29.0], "elements": "O O Si O Si O Si O O O O Si O Si O O Si O O O O O O Si O O O O Si O O O Si Si Si O O Si O O Si O Si O O Si Si O O Si O Si Si O Si Si O O O O O O O O O O O Si O O Si Si O O Hf Hf O O O Hf Hf O O O O Hf Hf O Hf O Hf Hf O O O O O O O Hf Hf O O O O O O O O O Hf Hf O O O Hf Hf O O Hf O Hf O O O O Hf O Hf Hf O Hf Hf O O O O O Hf O Hf O O O Ge O O O Y O O O O Ge O Y O O Y Y O Y O Y O", "tags": "000011001110110101010000001100001000010110110011101011110100011001001010111221221112122122212111212211112111122112121222212221112221122212121221111111111111111111111", "positions_angstrom": [[2.664, 7.051, 7.448], [5.564, 3.476, 7.92], [6.219, 0.589, 6.95], [2.446, 10.055, 8.86], [4.211, 4.114, 11.745], [6.296, 9.403, 9.67], [6.163, 3.412, 6.419], [1.375, 8.033, 5.416], [1.861, 2.061, 13.442], [6.83, 6.802, 10.018], [1.908, 9.89, 13.342], [8.824, 4.387, 7.237], [4.274, 7.353, 9.64], [8.634, 8.895, 13.821], [7.292, 1.156, 8.062], [0.924, 5.37, 10.072], [5.41, 6.345, 5.926], [5.532, 8.09, 11.822], [6.736, 7.254, 5.616], [0.136, 0.837, 11.992], [0.376, 8.959, 7.667], [8.032, 5.595, 7.917], [9.531, 3.603, 8.478], [0.558, 3.048, 8.5], [3.46, 4.846, 8.498], [6.916, 9.828, 6.215], [5.692, 1.225, 10.43], [9.109, 10.182, 14.706], [0.179, 8.973, 6.069], [4.008, 6.889, 5.232], [3.392, 2.081, 8.52], [5.607, 4.732, 5.602], [1.138, 4.149, 11.107], [7.649, 8.38, 6.407], [3.836, 6.4, 8.375], [9.908, 4.815, 6.097], [5.872, 1.86, 5.953], [1.705, 0.732, 12.492], [5.21, 6.528, 7.524], [1.444, 7.852, 9.827], [2.01, 1.944, 15.05], [7.77, 8.082, 8.018], [5.694, 7.969, 10.223], [9.424, 6.984, 9.77], [9.162, 8.438, 5.77], [3.307, 0.58, 7.898], [8.055, 6.822, 8.96], [2.934, 0.856, 11.383], [0.144, 4.264, 12.366], [0.934, 4.253, 5.991], [2.626, 4.277, 11.725], [4.21, 3.451, 8.784], [6.91, 0.443, 9.638], [8.934, 9.288, 12.248], [1.082, 9.219, 9.072], [9.551, 10.393, 11.21], [0.987, 2.714, 5.37], [4.713, 3.663, 10.298], [1.383, 4.032, 7.521], [1.86, 5.415, 5.358], [4.829, 0.07, 7.646], [1.038, 2.898, 10.048], [8.257, 0.618, 10.531], [2.594, 0.757, 6.442], [7.766, 3.491, 6.438], [7.072, 8.522, 14.089], [0.278, 0.039, 5.562], [2.464, 6.873, 5.828], [10.421, 9.853, 9.985], [0.528, 1.597, 7.751], [0.376, 6.827, 10.469], [1.073, 1.298, 6.221], [7.415, 3.174, 14.611], [9.762, 4.564, 15.146], [3.523, 5.985, 15.716], [2.589, 9.513, 22.751], [1.119, 9.516, 21.358], [7.4, 2.596, 17.316], [9.09, 9.524, 21.151], [2.591, 2.511, 22.751], [9.133, 9.425, 19.025], [10.228, 0.881, 19.54], [9.936, 2.547, 17.3], [1.444, 0.764, 23.172], [2.322, 5.69, 17.624], [2.59, 6.009, 22.749], [10.507, 4.262, 21.636], [4.673, 4.272, 19.416], [7.844, 6.015, 22.735], [3.888, 7.762, 23.121], [5.253, 7.764, 21.646], [3.666, 2.363, 19.09], [3.887, 0.762, 23.126], [10.57, 9.384, 17.453], [10.365, 7.763, 19.531], [2.221, 8.04, 16.184], [9.09, 2.514, 21.153], [2.769, 11.004, 18.855], [1.122, 6.012, 21.352], [5.251, 0.763, 21.648], [3.824, 6.207, 19.056], [5.006, 9.716, 17.276], [7.398, 4.273, 19.156], [5.079, 7.732, 19.576], [3.836, 9.517, 21.165], [5.18, 0.748, 19.518], [10.297, 6.098, 17.344], [2.629, 7.942, 19.022], [4.701, 7.313, 14.71], [6.365, 9.515, 21.352], [5.254, 4.262, 21.645], [0.701, 4.243, 17.307], [10.143, 4.185, 19.296], [6.368, 2.512, 21.359], [9.723, 7.737, 14.319], [10.509, 7.764, 21.634], [4.05, 9.436, 19.023], [9.14, 7.767, 23.104], [6.697, 0.761, 23.17], [7.842, 9.515, 22.737], [9.093, 6.016, 21.15], [5.978, 6.822, 13.243], [1.443, 4.264, 23.172], [9.139, 0.766, 23.114], [3.84, 2.51, 21.165], [1.734, 3.351, 15.808], [1.087, 7.57, 17.774], [7.684, 5.818, 13.687], [7.845, 2.512, 22.741], [10.505, 0.766, 21.638], [3.888, 4.259, 23.121], [6.221, 0.869, 17.648], [8.758, 2.636, 18.99], [6.368, 6.015, 21.351], [6.698, 4.267, 23.166], [1.446, 7.761, 23.167], [6.547, 0.726, 15.654], [9.138, 4.265, 23.106], [10.667, 5.81, 13.659], [3.839, 6.01, 21.165], [6.041, 4.276, 17.634], [1.121, 2.515, 21.356], [6.699, 7.765, 23.165], [1.972, 3.028, 18.441], [8.021, 4.786, 15.038], [7.866, 8.104, 18.562], [3.438, 1.275, 15.432], [4.952, 5.333, 12.443], [5.241, 2.425, 14.731], [4.687, 4.402, 15.483], [4.633, 2.77, 12.609], [5.17, 0.38, 13.264], [7.918, 11.061, 18.635], [4.618, 1.134, 11.806], [7.455, 5.314, 16.611], [0.995, 0.975, 17.814], [0.789, 0.95, 15.583], [1.907, 5.837, 14.547], [5.175, 9.541, 14.974], [8.665, 6.13, 18.862], [0.331, 6.969, 12.058], [0.783, 9.253, 14.991], [4.908, 2.484, 17.485], [8.739, 1.686, 15.506], [4.896, 6.041, 17.44]]}, "run_times": ["melt and quench of 2 cells with the learned potential PET-MAD, 64 runs (165 atoms): 2,286 to 6,324 s each on 4 vCPUs (AMD EPYC, Intel Xeon).", "r²SCAN relaxation, 128 runs (165 atoms): 93 to 1,275 s each on 16 vCPUs (AMD EPYC, Intel Xeon).", "HSE06 single point, 4 runs (165 atoms): 415 to 929 s each on 16 vCPUs (AMD EPYC, Intel Xeon)."]}